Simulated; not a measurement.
{"molecule": "W(CO)5", "what": "How pentacarbonyltungsten ionises, takes up an electron and breaks into ions, in the gas", "formula": "C5O5W", "ligands": {"CO": "carbonyl"}, "about": "Each species is calculated as one molecule in vacuum, in its lowest form found. Molecules are chosen to fill series, and some have never been made.", "series": ["The ions of M(CO)5, in the gas", "The ions of W(CO)4L (L neutral), in the gas", "The ions of W(CO)ₙ, in the gas", "Ions by the loss of CO from M(CO)5, in the gas", "Ions by the loss of CO from W(CO)4L (L neutral), in the gas", "Ions by the loss of L from W(CO)4L (L neutral), in the gas", "Ions by the loss of CO from W(CO)ₙ, in the gas"], "method": {"program": "PySCF 2.15.1, with density fitting. Our own code converges most of its orbitals, by direct minimisation, moves the atoms, and does some of its sums in a faster order.", "structures": "Relaxed in ωB97X-D3(BJ) and def2-TZVP (def2-SVP on C and H past 12 atoms), with core potentials beyond Kr, and with diffuse s and p functions for an anion. Differences of its forces gave the harmonic vibrations. Hirshfeld's charges and spins rest on spherical, spin-restricted Hartree–Fock atoms in their ground configurations, with fractional fillings.", "search": "A neutral's shapes, conformers and spins were searched with the learned potential OrbMol-v2, and then with DFT. Each ion was relaxed in its likely spins, first in def2-SVP, from the neutral's structure, from forms that the potential proposed and, with up to 8 atoms, from stretched and bent ones. It's the lowest form that any start reached, even if its bonds changed. Other isomers weren't searched for, and may lie lower.", "energies": "Differences of single points on those structures, with all electrons and scalar relativity (X2C), in x2c-TZVPPall with diffuse s, p and d functions (on H, x2c-TZVPall with a diffuse s). Each electronic state is the lowest found in ωB97X-D3(BJ), and the other methods start from it. Open shells are unrestricted, and so is a singlet where that was found to lower it. The main method is ωB97M-V, whose VV10 term is added after convergence, and B2GP-PLYP is a double hybrid. Each species has the spin that is lowest in ωB97M-V, unless all three other functionals put another lower. PBE0, and r²SCAN more so, tend to spread a hole or an extra electron too widely, which makes such ions too stable. An anion counts only if it holds its electron, in ωB97M-V and at its own structure, since the energy of one that doesn't depends on the basis.", "shared_terms": "Every method's value includes the same spin–orbit shift, from two-component X2C with Boettger's screening, in a split-valence basis, with 30% exact and 70% non-collinear Slater exchange, whose spin part is scaled where a transition metal's spin would otherwise change. In tests that scaling itself lowered a state by up to 0.14 eV (2% of an ionisation energy), and which states had it isn't recorded. The shift can also miss much of a degenerate level's lowering, which matters most in small radicals of heavy metals. Adiabatic values and thresholds are for 0 K, with the same unscaled zero-point energies. Vertical ones have none. An affinity is positive where the anion lies below the neutral.", "neutrals_whose_search_was_refined_in_PBE0-D3(BJ)_in_dft": ["W(CO)5", "W(CO)4", "CO"]}, "checks_against_measurements": ["On 24 measured vertical ionisation energies of transition metals' compounds (d⁰ and d¹⁰ halides and oxides, metallocenes and two carbonyls), ωB97M-V is off by a mean of 0.22 eV (2.3%), which passes the limit of 5% that was set beforehand, as do its trends. It had no case like this one, so this counts as unchecked.", "On 23 measured adiabatic ionisation energies of transition metals' compounds (small oxides, carbonyls, Cp compounds and three monofluorides), ωB97M-V is off by a mean of 0.22 eV (2.9%), which passes the limit of 5% that was set beforehand, as do its trends. It had no case like this one, so this counts as unchecked.", "On 36 measured adiabatic electron affinities of transition metals' compounds (mostly oxides and carbonyls, with only two halides), ωB97M-V is off by a mean of 0.20 eV (9.8%), which passes the limit of 12% that was set beforehand, as do its trends. Its mean signed error is -5.6%, and its largest is 0.82 eV. Its differences between related molecules are 32% off, and 71 of the 72 that are clearly not zero have the right sign. The other methods' mean errors are PBE0-D3(BJ) 9.5% on 36, r²SCAN-D4 10.7% on 36, B2GP-PLYP-D3(BJ) 18.5% on 36, CCSD(T) 4.9% on 30.", "On 14 measured vertical detachment energies (two thirds of them of metal halides' closed-shell anions), ωB97M-V is off by a mean of 0.13 eV (2.7%), but that is too few to judge. It gave no value for 1 more. Its mean signed error is -2.0%, and its largest is 0.22 eV. Its differences between related molecules are 17% off, and 5 of the 5 that are clearly not zero have the right sign. The other methods' mean errors are PBE0-D3(BJ) 11.1% on 14, r²SCAN-D4 15.0% on 14, B2GP-PLYP-D3(BJ) 5.4% on 14, CCSD(T) 1.2% on 14.", "On 16 measured thresholds of dissociative ionisation (of halomethanes, three hydrides and three carbonyls), ωB97M-V is off by a mean of 0.25 eV (2.1%), which passes the limit of 3% that was set beforehand, as do its trends. It had no case like this one, so this counts as unchecked.", "Vertical affinities and the other thresholds have no check of their own."], "check_of_the_search": "120 of these molecules, of up to 25 atoms, were drawn at random and calculated again from other starts, with twice the search. Of 63 main-group ones, 59 kept their ionisation energies and adiabatic affinity within 0.05 eV (about 0.5% of an ionisation energy), and in 1 a value changed by over 0.2 eV or only one search found the ion. Of 57 with a transition metal, 54 kept their ionisation energies and adiabatic affinity within 0.05 eV (about 0.5% of an ionisation energy), and in none a value changed by over 0.2 eV or only one search found the ion.", "check_in_a_second_code": "Psi4 1.11 repeated ωB97M-V's single points for 56 small molecules drawn at random, from its own first guess and with no search for the electronic state. Of 99 adiabatic ionisation energies and affinities, 88 agree within 0.02 eV (about 0.2% of an ionisation energy, or 1% of an affinity), and 9 differ by over 0.1 eV. In 8 of those Psi4's total energies are the higher, as they would be if it stopped in a higher state. The median difference is 0.3 meV. ", "doubts": ["Some of these results are doubtful; see the notes after them."], "ionisation": {"vertical_ionisation_energy": {"eV": {"ωB97M-V": 8.08, "PBE0-D3(BJ)": 8.42, "r²SCAN-D4": 8.53, "B2GP-PLYP-D3(BJ)": 8.45}, "agreement": "They agree on its sign, and span 0.45 eV (6% of ωB97M-V's).", "of_which_eV": {"spin–orbit": -0.11}}, "adiabatic_ionisation_energy": {"eV": {"ωB97M-V": 7.9, "PBE0-D3(BJ)": 8.35, "r²SCAN-D4": 8.53, "B2GP-PLYP-D3(BJ)": 8.39}, "agreement": "They agree on its sign, and span 0.63 eV (8% of ωB97M-V's).", "of_which_eV": {"zero-point": -0.03, "spin–orbit": -0.04}}, "the_ion's_relaxation_from_the_neutral's_structure_in_ωB97M-V_eV": -0.22, "the_orbital_that_is_emptied_in_ωB97M-V": {"percent_on": {"W 5d": 65, "O 2p": 21, "C 2p": 12}, "rms_radius_Å": 1.9, "without_that_electron_it_is_a": "doublet"}}, "attachment": {"vertical_electron_affinity": {"eV": {"ωB97M-V": 1.86, "PBE0-D3(BJ)": 2.01, "r²SCAN-D4": 2.07, "B2GP-PLYP-D3(BJ)": 1.9}, "agreement": "They agree on its sign, and span 0.21 eV (11% of ωB97M-V's).", "of_which_eV": {"spin–orbit": -0.01}}, "adiabatic_electron_affinity": {"eV": {"ωB97M-V": 2.07, "PBE0-D3(BJ)": 2.26, "r²SCAN-D4": 2.39, "B2GP-PLYP-D3(BJ)": 2.16}, "agreement": "They agree on its sign, and span 0.32 eV (15% of ωB97M-V's).", "of_which_eV": {"zero-point": 0.03, "spin–orbit": -0.01}}, "anion's_vertical_detachment_energy": {"eV": {"ωB97M-V": 2.27, "PBE0-D3(BJ)": 2.4, "r²SCAN-D4": 2.43, "B2GP-PLYP-D3(BJ)": 2.27}, "agreement": "They agree on its sign, and span 0.16 eV (7% of ωB97M-V's).", "of_which_eV": {"spin–orbit": -0.01}}, "the_ion's_relaxation_from_the_neutral's_structure_in_ωB97M-V_eV": -0.18, "the_extra_electron's_orbital_in_the_relaxed_anion_in_ωB97M-V": {"percent_on": {"C 2p": 46, "W 5d": 20, "O 2p": 19, "W 6s": 5, "beyond the free atoms' filled and partly filled shells": 7}, "rms_radius_Å": 2.2, "without_that_electron_it_is_a": "singlet"}}, "breaking": {"a_threshold_is": "The least energy that an electron has to bring, for two parts at rest in their lowest forms. An ion can appear later than that, since no barrier or rate of breaking is calculated, and attachment happens only at the molecule's resonances, which aren't calculated either. A negative threshold means that the step gives out energy. To break a bond into neutrals or an ion pair, an electron usually has to excite the molecule first, which can take several eV more than the energy given. Only the breaks that are listed were calculated, and another, such as one within a ligand or the loss of H2 or HX, may need less.", "breaks": [{"parts": [{"species": "W(CO)4", "name": "tetracarbonyltungsten", "spins": {"W(CO)4": "singlet", "W(CO)4⁺": "doublet", "W(CO)4⁻": "doublet"}, "in_ωB97M-V_eV": {"adiabatic ionisation energy": 7.83, "adiabatic electron affinity": 1.85}}, {"species": "CO", "name": "carbon monoxide", "spins": {"CO": "singlet", "CO⁺": "doublet"}, "in_ωB97M-V_eV": {"adiabatic ionisation energy": 14.21}, "notes": ["No form of CO⁻ was found that holds its electron and lies less than 1 eV above CO, in ωB97X-D3(BJ) and without zero-point energy."]}], "thresholds": [{"bond dissociation energy at 0 K": "W(CO)5 → W(CO)4 + CO", "eV": {"ωB97M-V": 1.82, "PBE0-D3(BJ)": 2.02, "r²SCAN-D4": 2.07, "B2GP-PLYP-D3(BJ)": 1.99}, "agreement": "They agree on its sign, and span 0.25 eV (14% of ωB97M-V's).", "of_which_eV": {"zero-point": -0.08, "spin–orbit": -0.01}}, {"dissociative ionisation": "e⁻ + W(CO)5 → W(CO)4⁺ + CO + 2 e⁻", "eV": {"ωB97M-V": 9.66, "PBE0-D3(BJ)": 10.25, "r²SCAN-D4": 10.44, "B2GP-PLYP-D3(BJ)": 10.3}, "agreement": "They agree on its sign, and span 0.78 eV (8% of ωB97M-V's).", "of_which_eV": {"zero-point": -0.1, "spin–orbit": -0.03}, "dissociation_energy_of_W(CO)5⁺_into_these_in_ωB97M-V_eV": 1.76}, {"dissociative ionisation": "e⁻ + W(CO)5 → W(CO)4 + CO⁺ + 2 e⁻", "eV": {"ωB97M-V": 16.04, "PBE0-D3(BJ)": 16.0, "r²SCAN-D4": 15.91, "B2GP-PLYP-D3(BJ)": 16.02}, "agreement": "They agree on its sign, and span 0.13 eV (1% of ωB97M-V's).", "of_which_eV": {"zero-point": -0.08, "spin–orbit": -0.01}, "dissociation_energy_of_W(CO)5⁺_into_these_in_ωB97M-V_eV": 8.14}, {"dissociative attachment": "e⁻ + W(CO)5 → W(CO)4⁻ + CO", "eV": {"ωB97M-V": -0.03, "PBE0-D3(BJ)": -0.01, "r²SCAN-D4": -0.08, "B2GP-PLYP-D3(BJ)": 0.01}, "agreement": "They leave its sign open, as one is within 0.05 eV of zero, and span 0.09 eV.", "of_which_eV": {"zero-point": -0.11, "spin–orbit": -0.03}, "dissociation_energy_of_W(CO)5⁻_into_these_in_ωB97M-V_eV": 2.04}, {"ion pair": "e⁻ + W(CO)5 → W(CO)4⁻ + CO⁺ + e⁻", "eV": {"ωB97M-V": 14.19, "PBE0-D3(BJ)": 13.97, "r²SCAN-D4": 13.75, "B2GP-PLYP-D3(BJ)": 14.03}, "agreement": "They agree on its sign, and span 0.44 eV (3% of ωB97M-V's).", "of_which_eV": {"zero-point": -0.11, "spin–orbit": -0.03}}]}], "notes": ["In ωB97M-V the lowest dissociative ionisation here is e⁻ + W(CO)5 → W(CO)4⁺ + CO + 2 e⁻, at 9.66 eV. It's the lowest in the other methods too."]}, "structures": [{"species": "W(CO)5", "spin": "singlet", "in_ωB97X-D3(BJ)": {"parts": [{"part": "W", "count": 1, "Hirshfeld_charge_e": 0.15}, {"part": "CO", "count": 4, "distances_Å": {"W–C": 2.059}, "Hirshfeld_charge_e": -0.01}, {"part": "CO", "count": 1, "distances_Å": {"W–C": 1.943}, "Hirshfeld_charge_e": -0.1}], "angles_degrees": {"C–W–C": [89, 90, 178]}, "zero_point_energy_eV": 1.132, "atoms_Å": "W 0.000 0.000 0.000; C 0.954 -1.104 -1.453; O 1.536 -1.702 -2.228; C -0.897 1.115 1.482; O -1.339 1.738 2.326; C 1.715 0.279 0.869; O 2.731 0.443 1.384; C -0.249 -1.704 1.129; O -0.327 -2.635 1.781; C 0.322 1.713 -1.097; O 0.560 2.665 -1.675"}}, {"species": "W(CO)5⁺", "spin": "doublet", "⟨S²⟩_in_ωB97M-V": 0.75, "spins_relaxed": ["doublet", "quartet"], "starts_relaxed": {"by the learned potential": 36, "by DFT": 5}, "in_ωB97X-D3(BJ)": {"parts": [{"part": "W", "count": 1, "Hirshfeld_charge_e": 0.36, "Hirshfeld_spin": 0.68}, {"part": "CO", "count": 4, "distances_Å": {"W–C": 2.108}, "Hirshfeld_charge_e": 0.13, "Hirshfeld_spin": 0.04}, {"part": "CO", "count": 1, "distances_Å": {"W–C": 2.006}, "Hirshfeld_charge_e": 0.11, "Hirshfeld_spin": 0.14}], "angles_degrees": {"C–W–C": [84, 89, 90, 92, 96, 179]}, "zero_point_energy_eV": 1.103, "atoms_Å": "W 0.000 0.000 0.000; C 0.936 -1.050 -1.570; O 1.465 -1.590 -2.403; C -0.976 1.041 1.547; O -1.471 1.585 2.398; C 1.757 0.304 0.919; O 2.748 0.477 1.435; C -0.396 -1.701 1.182; O -0.588 -2.592 1.842; C 0.359 1.691 -1.200; O 0.592 2.589 -1.838"}}, {"species": "W(CO)5⁻", "spin": "doublet", "⟨S²⟩_in_ωB97M-V": 0.77, "spins_relaxed": ["doublet", "quartet"], "starts_relaxed": {"by the learned potential": 19, "by DFT": 4}, "in_ωB97X-D3(BJ)": {"parts": [{"part": "W", "count": 1, "Hirshfeld_charge_e": -0.07, "Hirshfeld_spin": 0.37}, {"part": "CO", "count": 4, "distances_Å": {"W–C": 2.038}, "Hirshfeld_charge_e": -0.18, "Hirshfeld_spin": 0.17}, {"part": "CO", "count": 1, "distances_Å": {"W–C": 1.946}, "Hirshfeld_charge_e": -0.22, "Hirshfeld_spin": -0.06}], "angles_degrees": {"C–W–C": [90, 94, 95, 171]}, "zero_point_energy_eV": 1.097, "atoms_Å": "W 0.000 0.000 0.000; C 1.734 0.725 -0.788; O 2.718 1.137 -1.233; C 0.352 -1.792 -0.904; O 0.551 -2.806 -1.422; C -1.545 -0.842 1.028; O -2.420 -1.323 1.609; C -0.171 1.685 1.133; O -0.270 2.642 1.775; C -1.121 0.673 -1.442; O -1.792 1.074 -2.303"}}], "notes_on_the_results": {"doubts": ["ωB97M-V lies 0.59 eV outside the other functionals' range for e⁻ + W(CO)5 → W(CO)4⁺ + CO + 2 e⁻ (and over 0.3 eV for the vertical ionisation energy and the adiabatic ionisation energy), so the main value is unsure. In smaller compounds of transition metals where it did so, CCSD(T) usually lay towards the others."]}, "run_times": ["ωB97X-D3(BJ) relaxations of a neutral species, with its vibrations, and its single points in four functionals and with spin–orbit coupling, and its ions at that structure, its Hartree–Fock orbitals and its dipole in small fields, in PySCF (11 atoms): 2,077 s on 16 vCPUs (AMD EPYC).", "search over the ions' shapes, conformers and spins, with the learned potential OrbMol-v2, 2 runs (9 to 11 atoms): 56 to 62 s each on 4 vCPUs (AMD EPYC).", "ωB97X-D3(BJ) relaxations of a cation, with its vibrations, and its single points in four functionals and with spin–orbit coupling, in PySCF (11 atoms): 1,830 s on 16 vCPUs (AMD EPYC).", "ωB97X-D3(BJ) relaxations of an anion, with its vibrations, and its single points in four functionals and with spin–orbit coupling, in PySCF (11 atoms): 1,757 s on 16 vCPUs (AMD EPYC).", "ωB97X-D3(BJ) relaxations of a neutral species, with its vibrations, and its single points in four functionals and with spin–orbit coupling, and its ions at that structure, its Hartree–Fock orbitals and its dipole in small fields, in PySCF (9 atoms): 1,508 s on 8 vCPUs (AMD EPYC).", "ωB97X-D3(BJ) relaxations of a cation, with its vibrations, and its single points in four functionals and with spin–orbit coupling, in PySCF (9 atoms): 2,378 s on 8 vCPUs (AMD EPYC).", "ωB97X-D3(BJ) relaxations of an anion, with its vibrations, and its single points in four functionals and with spin–orbit coupling, in PySCF (9 atoms): 2,426 s on 8 vCPUs (AMD EPYC).", "ωB97X-D3(BJ) relaxations of a neutral species, with its vibrations, and its single points in four functionals and with spin–orbit coupling, and its ions at that structure, its Hartree–Fock orbitals and its dipole in small fields, in PySCF (2 atoms): 21 s on 4 vCPUs (AMD EPYC).", "ωB97X-D3(BJ) relaxations of a cation, with its vibrations, and its single points in four functionals and with spin–orbit coupling, in PySCF (2 atoms): 26 s on 4 vCPUs (AMD EPYC).", "ωB97X-D3(BJ) relaxations of an anion, in PySCF (2 atoms): 14 s on 4 vCPUs (AMD EPYC)."]}